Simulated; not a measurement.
{"formula": "K2CuMnBr6", "space_group": "I4/m", "property": "Bader charges", "method": {"name": "r²SCAN+U+rVV10 (U = 1.7 eV on Mn), with Bader's analysis of the density", "program": "our DFT code", "known_error": "In our tests on over 100 crystals, our DFT code's and VASP's mean charges of an element differed by 0.01 e in the median, and by about 0.3 e at most, in perchlorates, where our DFT code's match a calculation with all the electrons."}, "notes": ["Sites are numbered by element in the order of the structure's list, and are given only where an element's atoms differ by 0.05 e or more.", "A Bader charge is not an oxidation state: in a salt it's usually smaller, and in an alloy it also counts how the atoms share the space.", "Our own script averages the atoms' charges, and gives any maximum of the density on a bond between two like atoms of a non-metal or metalloid to those atoms.", "The remaining notes are on the crystal's structure and ground state.", "r²SCAN binds monovalent Cu in halides too weakly against divalent Cu and the metal, by 0.3 to 0.5 eV for each Cu atom in our tests against measurement. So it makes the real CuCl, CuBr and CuI unstable, and halides with less Cu too stable.", "r²SCAN+U+rVV10 can choose the wrong magnetic order, or give one to a crystal that really has none."], "caution": "The crystal's structure or ground state is in some doubt; see the notes after the results.", "structure": {"cell": {"a": 7.042, "c": 11.212}, "sites": [["K", "4d", 0, 0.5, 0.25], ["Cu", "2a", 0, 0, 0], ["Mn", "2b", 0, 0, 0.5], ["Br", "4e", 0, 0, 0.2686], ["Br", "8h", 0.1774, 0.2983, 0]], "relaxed_in": "r²SCAN+U+rVV10 (U = 1.7 eV on Mn)", "starting_structure": "a calculated one from the Open Quantum Materials Database"}, "values": {"mean_charges_e": {"K": 0.87, "Cu": 0.82, "Mn": 1.36, "Br": -0.65}, "charges_of_unlike_sites_e": {"Br1": -0.72, "Br2": -0.62}, "mean_basin_volumes_Å3": {"K": 22.2, "Cu": 12.2, "Mn": 11.8, "Br": 34.9}}, "ground_state": {"method": "r²SCAN+U+rVV10", "program": "our DFT code", "energy_above_hull_meV_per_atom": 26, "magnetic_order": "ferrimagnetic"}, "notes_on_the_results": {"notes": ["The remaining notes are on the crystal's structure and ground state.", "The crystal's relaxation began in space group C2/m with 10 atoms in the primitive cell, and ended within 0.03 Å of the higher symmetry of space group I4/m.", "The gap depends on the magnetic order: on the k-points of the final runs in r²SCAN+U+rVV10, an order with opposed spins at +5.4 meV per Mn has a gap about 0.3 eV wider than the given order's.", "The crystal has moments on Cu, which has no U, and in our tests on such compounds so narrow a gap in r²SCAN+U+rVV10 was typically a seventh of HSE06's."]}, "run_times": {"this_property": ["Our DFT code, r²SCAN+U+rVV10 single point with Bader charges (20 atoms, 64 k-points, spin-polarised): 2.2 min on 16 vCPUs (Intel Xeon)."]}}